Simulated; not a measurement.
{"formula": "Cs2AuICl6", "space_group": "I4/mmm", "property": "relaxed structure and formation energy", "method": {"name": "r²SCAN+rVV10", "program": "dft"}, "notes": ["A learned potential took the relaxation's first steps, and DFT finished it. No distortion of lower symmetry was looked for, except any that an order of spins or orbitals brings, so the crystal may be unstable against one.", "The values with spin–orbit coupling rest on a further run, with no atom moved. All the others leave it out.", "The hull is built from a list of measured and predicted phases of these elements, in the same method. Most of those were relaxed by a learned potential and then loosely by DFT, which in a few left the potential's cell as it was.", "In our tests the cohesive energies of 22 transition metals missed by 0.4 eV per atom on average, and a compound carries its elements' errors in proportion.", "A label such as Cl1 counts that element's sites, in the structure's order.", "The formation energy is relative to bcc Cs, fcc Au, solid I₂ and Cl₂ molecules.", "Our list of phases has no other structure of this formula, so none was compared.", "Its two gaps alone don't show whether spin–orbit coupling has inverted the bands.", "With spin–orbit coupling a gap in r²SCAN+rVV10 is usually too narrow, unless the bands are inverted, so it needn't be nearer the real one than the gap without."], "caution": "Some of these results are doubtful; see the notes after them.", "structure": {"cell": {"a": 7.567, "c": 11.327}, "sites": [["Cs", "4d", 0, 0.5, 0.25], ["Au", "2a", 0, 0, 0], ["I", "2b", 0, 0, 0.5], ["Cl", "4e", 0, 0, 0.2052], ["Cl", "8h", 0.2578, 0.2578, 0]], "relaxed_in": "r²SCAN+rVV10", "before_relaxation": {"source": "a calculated one from the Alexandria database", "space_group": "I4/mmm", "cell": {"a": 7.829, "c": 11.685}, "sites": [["Cs", "4d", 0, 0.5, 0.25], ["Au", "2a", 0, 0, 0], ["I", "2b", 0, 0, 0.5], ["Cl", "4e", 0, 0, 0.1995], ["Cl", "8h", 0.2665, 0.2665, 0]]}}, "values": {"formation_energy_eV_per_atom": -1.207, "energy_above_hull_meV_per_atom": 72, "cohesive_energy_eV_per_atom": 2.68, "band_gap_eV": 0.44, "gap_is_direct": false, "least_direct_gap_eV": 0.53, "density_g_per_cm3": 4.11, "volume_Å3_per_atom": 32.43, "magnetic_order": "none", "formation_energy_with_spin_orbit_eV_per_atom": -1.208, "band_gap_with_spin_orbit_eV": 0.22, "least_direct_gap_with_spin_orbit_eV": 0.33, "dimensions_of_bonding": 3, "is_polar": false, "nearest_neighbours_Å": {"Au–Cl": 2.32, "I–Cl": 2.59, "Cs–Cl": 3.82}, "neighbours": {"Cs": "12 Cl (4 at 3.82 and 8 at 3.90 Å) [CsCl₁₂ cuboctahedron]", "Au": "6 Cl (2 at 2.32 and 4 at 2.76 Å, the nearest two 180° apart)", "I": "4 Cl at 2.59 Å [ICl₄ square]", "Cl1": "1 Au at 2.32 Å and 4 Cs at 3.82 Å", "Cl2": "1 I at 2.59 Å, 1 Au at 2.76 Å (I–Cl–Au 180°) and 4 Cs at 3.90 Å"}, "lowest_mixture_of_other_formulas": [{"formula": "CsAuCl4", "space_group": "C2/c", "share_of_atoms": 0.6, "formation_energy_eV_per_atom": -1.208, "structure_is_from": "the Materials Project"}, {"formula": "CsICl2", "space_group": "R-3m", "share_of_atoms": 0.4, "formation_energy_eV_per_atom": -1.385, "structure_is_from": "the Materials Project"}], "energy_above_that_mixture_meV_per_atom": 72}, "notes_on_the_results": {"notes": ["With a gap as narrow as this crystal's, r²SCAN+rVV10 can put the wrong valley lowest, as it does in Ge.", "Through its 6 Cl, Au shares corners with 4 I. Through its 4 Cl, I shares corners with 4 Au. That count leaves out Cs.", "No moments survive from a start with parallel spins.", "The band gap is indirect, from a point near k = (0, 0, 0.6) to Γ. The least direct gap lies at a point near k = (0, 0, 0.54). Here k is in the reciprocal axes of the conventional cell.", "In r²SCAN+rVV10, a gap as narrow as this crystal's is often half the real one, or less."], "on_the_method": {"known_error": "On compounds with a large volume per atom in our tests, it missed measured formation enthalpies by 0.06 eV per atom and volumes by 1.7% on average. Its competing phases and elements may have used any of our builds. Put on one zero, their energies agreed within 0.13 meV per atom in nine of ten, but about one magnetic run in fifty ended in another state."}}, "run_times": {"relaxation_and_ground_state": ["The learned potential PET-MAD, first guess at the structure, which DFT may not use (10 atoms): 11 s on 4 vCPUs (Intel Xeon).", "r²SCAN+rVV10 single point, 4 runs (10 atoms): from 11 s (75 k-points) to 16 s (3×3×3 k-mesh, spin-polarised) on 4 vCPUs (Intel Xeon), summing to 52 s.", "r²SCAN+rVV10 relaxation (10 atoms, 75 k-points, 6 steps): 9 s on 16 vCPUs (AMD EPYC).", "r²SCAN+rVV10 single point with band energies (10 atoms, 75 k-points, bands at 60 k-points): 12 s on 16 vCPUs (Intel Xeon).", "r²SCAN+rVV10 single point with band energies, 2 runs (10 atoms, 75 k-points): 12 s (bands at 12 k-points) and 20 s (bands at 24 k-points) on 4 vCPUs (Intel Xeon).", "r²SCAN+rVV10+SOC single point with band energies, 2 runs (10 atoms, 75 k-points): 12 s (with a search for the band edges over many further k-points) and 14 s (bands at 11 k-points) on 16 vCPUs (Intel Xeon).", "Together these used 19 vCPU-minutes."]}}